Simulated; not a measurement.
{"reaction": "BiMe2(nPr) → BiMe2 + nPr", "what": "Loss of nPr from dimethyl(propyl)bismuth as a radical, in the gas", "ligands": {"Me": "methyl", "nPr": "propyl"}, "about": "Each species is calculated as one uncharged molecule in vacuum, in its lowest form found, whatever its form in a real solid, liquid or vapour. Molecules are chosen to fill series, and some have never been made.", "series": ["Loss of nPr from MMe2(nPr) as a radical, in the gas", "Loss of X from BiMe2X as a radical, in the gas", "Loss of nPr from Bi(nPr)Z2 as a radical, in the gas"], "method": {"program": "The DFT code, in Gaussian basis sets, with all electrons and scalar relativity (X2C).", "structures": "Shapes, conformers and spins were searched with the learned potential OrbMol-v2. The lowest few of each spin were then relaxed in PBE0-D3(BJ), which also gave the harmonic vibrations. That used x2c-TZVPPall on C and H, and the energies' basis on other atoms.", "energies": "Single points on those structures, each with a search for lower electronic states, in x2c-TZVPPall (quadruple zeta from K on) with added diffuse functions, and with no counterpoise correction. Open shells are unrestricted, and so is a singlet where that lowers it. Each species has the spin that is lowest in ωB97M-V, which is the main method. ωB97M(2) is a double hybrid.", "CCSD(T)": "On restricted Hartree–Fock orbitals, in x2c-TZVPPall, plus MP2's change on going to x2c-QZVPPall with added diffuse functions. Hf to Hg instead have cc-pwCVTZ-PP and cc-pwCVQZ-PP, with core potentials. The valence is correlated, with any shells just under it, and the rest is frozen. It isn't extrapolated to a complete basis.", "thermal_terms": "An ideal gas at 1 bar, of rigid rotors with PBE0-D3(BJ)'s unscaled harmonic vibrations. The entropy of modes under about 100 cm⁻¹ is damped by Grimme's formula. Only one conformer counts, so entropies and free energies of floppy molecules are rough. All the methods share these terms, and the spin–orbit shift.", "charges_and_bond_orders": "Intrinsic charges and spin populations come from the DFT code's own form of intrinsic atomic orbitals, and bond orders are Wiberg–Mayer indices in similar orbitals.", "spin_orbit_coupling": "Its shift is that of self-consistent two-component PBE0, in a triple-zeta basis with spin–orbit core potentials on heavy atoms. A light degenerate radical has its first-order lowering instead, and a free F, Cl or Br atom has its hydride's shift plus that lowering (an atom's from the DFT code's built-in PBE atom)."}, "check_against_measurements": "This reaction counts as unchecked, as the check had too few cases like it. On 36 measured main-group bond enthalpies (nearly all to H, halogens or alkyls, and none of them to Ga or In), ωB97M-V is off by a mean of 10 kJ/mol (3.1%), and passes the marks that were set beforehand.", "check_of_the_search": "Of 139 random reactions that were searched again, with 2.5 times the effort and other random starts, 0 of 263 species and 2 of 32 saddles came out over 4 kJ/mol lower. The largest fall in a barrier was 41 kJ/mol (13%). The reaction enthalpies moved by a mean of 0.1 kJ/mol (0.04%). That leaves out 1 whose repeat hadn't ended.", "products_less_reactants": {"enthalpy_at_298_K_kJ_per_mol": {"ωB97M-V": 199.9, "PBE0-D3(BJ)": 196.3, "r²SCAN-D4": 181.0, "ωB97M(2)": 209.0, "CCSD(T)": 207.0}, "agreement": "The 5 values agree on its sign. They span 28 kJ/mol, or 14% of ωB97M-V's.", "its_parts_kJ_per_mol": {"ωB97M-V electronic energy": 220.7, "spin–orbit shift": -8.2, "PBE0-D3(BJ) zero-point energy": -14.8, "heating to 298 K": 2.2}, "PBE0-D3(BJ)_entropy_at_298_K_J_per_mol_K": 181, "ωB97M-V_Gibbs_energy_at_1_bar_kJ_per_mol": {"298 K": 146, "500 K": 108, "700 K": 70}, "D3(BJ)_dispersion's_part_of_PBE0's_value_kJ_per_mol": 13.3}, "the_broken_bond_in_PBE0-D3(BJ)": {"ligand": "nPr", "distances_Å": {"Bi–C": 2.26}, "bond_order": 0.93, "relaxed_force_constant_N_per_m": 176, "ligand's_intrinsic_charge_e": -0.22, "ligand's_Bader_charge_e": -0.29, "electronic_energy_to_part_the_unrelaxed_fragments_kJ_per_mol": 246, "their_relaxation_afterwards_kJ_per_mol": {"the rest": 0, "the ligand": -29}}, "ceilings_on_the_rate": {"method": "A rough ceiling, as no path was searched: the equilibrium constant, times the rate at which the two products would rejoin if every collision of hard spheres 5 Å across did so, and at most kT/h. A barrier to rejoining, a change of spin or the need to line up makes the real rate lower, perhaps by powers of ten. It's the forward rate alone, in the high-pressure limit, so a small molecule at a reactor's pressure can be far slower, and a surface far faster. The rates aren't checked against measurements, and an error of 10 kJ/mol changes one 8-fold at 300 °C. The methods share their entropies, whose error can be tenfold too, and isn't in the spread.", "200 °C": {"log10_of_the_rate_per_s": {"ωB97M-V": -2.7, "PBE0-D3(BJ)": -2.3, "r²SCAN-D4": -0.6, "ωB97M(2)": -3.7, "CCSD(T)": -3.5}, "spread_across_methods_in_powers_of_ten": 3.1, "in_ωB97M-V": {"set_by": "the products' parting", "ΔH_kJ_per_mol": 199, "log10_of_the_prefactor_of_exp(−ΔH/RT)_per_s": 19.3}}, "300 °C": {"log10_of_the_rate_per_s": {"ωB97M-V": 1.2, "PBE0-D3(BJ)": 1.5, "r²SCAN-D4": 2.9, "ωB97M(2)": 0.4, "CCSD(T)": 0.5}, "spread_across_methods_in_powers_of_ten": 2.6, "in_ωB97M-V": {"set_by": "the products' parting", "ΔH_kJ_per_mol": 198, "log10_of_the_prefactor_of_exp(−ΔH/RT)_per_s": 19.3}}, "400 °C": {"log10_of_the_rate_per_s": {"ωB97M-V": 3.9, "PBE0-D3(BJ)": 4.2, "r²SCAN-D4": 5.4, "ωB97M(2)": 3.2, "CCSD(T)": 3.3}, "spread_across_methods_in_powers_of_ten": 2.2, "in_ωB97M-V": {"set_by": "the products' parting", "ΔH_kJ_per_mol": 197, "log10_of_the_prefactor_of_exp(−ΔH/RT)_per_s": 19.2}}}, "species": [{"species": "BiMe2(nPr)", "name": "dimethyl(propyl)bismuth", "formula": "C5H13Bi", "spin": "singlet", "starts_relaxed": {"by the learned potential": 32, "by DFT, until clearly higher": 3}, "in_PBE0-D3(BJ)": {"bonds_to_the_centre": [{"ligand": "Me", "count": 2, "distances_Å": {"Bi–C": 2.251}, "bond_order": 0.95, "relaxed_force_constant_N_per_m": 183, "ligand's_intrinsic_charge_e": -0.24}, {"ligand": "nPr", "count": 1, "distances_Å": {"Bi–C": 2.26}, "bond_order": 0.93, "relaxed_force_constant_N_per_m": 176, "ligand's_intrinsic_charge_e": -0.22}], "angles_degrees": {"C–Bi–C": [93]}, "centre's_charge_e": {"intrinsic": 0.7, "Bader": 0.93}, "dipole_moment_D": 0.19, "highest_filled_level_eV": -6.45, "orbital_gap_eV": 6.25, "zero_point_energy_kJ_per_mol": 432.6, "entropy_at_298_K_J_per_mol_K": 439, "strongest_harmonic_infrared_bands_[cm⁻¹,km/mol]": [[480, 41], [3038, 37], [3055, 50], [3116, 90], [3165, 30]], "atoms_Å": "Bi 0.000 0.000 0.000; C -1.352 -0.431 1.747; H -0.741 -0.630 2.626; H -1.970 -1.300 1.523; H -1.993 0.430 1.931; C 1.305 1.385 1.204; H 0.743 2.285 1.450; H 2.184 1.659 0.622; H 1.610 0.879 2.119; C 3.541 -2.920 0.005; C 2.654 -1.718 -0.286; C 1.317 -1.787 0.426; H 3.056 -3.848 -0.310; H 3.746 -3.003 1.075; H 4.499 -2.850 -0.516; H 2.496 -1.641 -1.368; H 3.182 -0.804 0.006; H 0.756 -2.677 0.129; H 1.444 -1.820 1.511"}}, {"species": "BiMe2", "name": "dimethylbismuth", "formula": "C2H6Bi", "spin": "doublet", "⟨S²⟩_in_ωB97M-V": 0.753, "starts_relaxed": {"by the learned potential": 16, "by DFT, until clearly higher": 1}, "in_PBE0-D3(BJ)": {"bonds_to_the_centre": [{"ligand": "Me", "count": 2, "distances_Å": {"Bi–C": 2.253}, "bond_order": 0.97, "relaxed_force_constant_N_per_m": 180, "ligand's_intrinsic_charge_e": -0.23}], "angles_degrees": {"C–Bi–C": [92]}, "centre's_charge_e": {"intrinsic": 0.46, "Bader": 0.62}, "centre's_intrinsic_spin_population": 1.03, "dipole_moment_D": 0.12, "highest_filled_level_eV": -5.34, "orbital_gap_eV": 3.03, "zero_point_energy_kJ_per_mol": 186.1, "entropy_at_298_K_J_per_mol_K": 333, "strongest_harmonic_infrared_bands_[cm⁻¹,km/mol]": [[478, 44], [803, 18], [1453, 11], [3060, 27], [3169, 14]], "atoms_Å": "Bi 0.000 0.000 0.000; C 0.480 -0.952 -1.985; H -0.381 -0.852 -2.646; H 0.712 -2.006 -1.841; H 1.336 -0.442 -2.425; C -0.292 2.024 -0.948; H -1.078 1.960 -1.699; H 0.639 2.332 -1.423; H -0.571 2.747 -0.183"}}, {"species": "nPr", "name": "propyl radical", "formula": "C3H7", "smiles": "[CH2]CC", "spin": "doublet", "⟨S²⟩_in_ωB97M-V": 0.753}], "run_times": ["search over shapes, conformers and spins, with the learned potential OrbMol-v2, 3 runs (9 to 19 atoms): 22 to 129 s each on 4 vCPUs (AMD EPYC).", "PBE0-D3(BJ) relaxations and vibrations, in the DFT code (19 atoms): 280 s on 8 vCPUs (AMD EPYC).", "single points in four functionals, with PBE0's charges and bond orders, in the DFT code (19 atoms): 142 s on 8 vCPUs (AMD EPYC).", "PBE0-D3(BJ) relaxations and vibrations, in the DFT code, 2 runs (9 to 10 atoms): 15 to 160 s each on 4 vCPUs (AMD EPYC).", "single points in four functionals, with PBE0's charges and bond orders, in the DFT code, 2 runs (9 to 10 atoms): 35 to 63 s each on 4 vCPUs (AMD EPYC).", "PBE0 single points without and with spin–orbit coupling, in the DFT code (19 atoms): 15 s on 8 vCPUs (Intel Xeon).", "CCSD(T) in a triple-zeta basis, and MP2 in a quadruple-zeta one, in the DFT code, 2 runs (9 to 19 atoms): 61 to 303 s each on 16 vCPUs (AMD EPYC).", "PBE0 single points without and with spin–orbit coupling, in the DFT code, 2 runs (9 to 10 atoms): 11 to 13 s each on 4 vCPUs (AMD EPYC).", "CCSD(T) in a triple-zeta basis, and MP2 in a quadruple-zeta one, in the DFT code (10 atoms): 22 s on 8 vCPUs (AMD EPYC).", "PBE0-D3(BJ) single points of the two unrelaxed fragments, in the DFT code (9 atoms): 9 s on 4 vCPUs (AMD EPYC)."]}